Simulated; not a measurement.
{"formula": "InAlS3", "space_group": "Cmc2_1", "property": "spin–orbit splittings at the band edges", "method": {"name": "r²SCAN with spin–orbit coupling", "program": "dft", "known_error": "In our tests on 11 semiconductors with no atom heavier than tellurium, r²SCAN's split-off energies were typically 5% under the measured ones (in Carrier and Wei, arXiv:cond-mat/0403409), while its gaps are usually too narrow, and its spin splittings have had only one test against measurement (Sakano et al., arXiv:1205.3005)."}, "notes": ["The bands, and so the gap, were made self-consistent with spin–orbit coupling, with no atom moved.", "Coordinates of k are in the reciprocal axes of the conventional cell.", "The remaining notes are on the crystal's structure and ground state.", "The gap in r²SCAN+rVV10 is typically 20 to 30% too narrow, by our tests."], "structure": {"cell": {"a": 3.763, "b": 19.274, "c": 6.139}, "sites": [["In", "4a", 0, 0.1665, 0], ["Al", "4a", 0, 0.3857, 0.0603], ["S", "4a", 0, 0.065, 0.7016], ["S", "4a", 0, 0.2808, 0.2391], ["S", "4a", 0, 0.3949, 0.6996]], "relaxed_in": "r²SCAN+rVV10", "starting_structure": "a calculated one from the Alexandria database"}, "values": {"r²SCAN_gap_without_the_coupling_eV": 2.51, "r²SCAN_gap_with_the_coupling_eV": 2.51, "valence_top_at": "near k = (0.15, 0.43, 0)", "conduction_bottom_at": "Γ", "valence_spin_splitting_meV": 11, "conduction_spin_splitting_meV": 0, "conduction_spin_splitting_coefficient_α_eV_Å": "under 0.05"}, "ground_state": {"method": "r²SCAN+rVV10", "program": "dft", "energy_above_hull_meV_per_atom": 3, "magnetic_order": "none"}, "notes_on_the_results": {"notes": ["Without the coupling, neither edge is a threefold level that lies clear of the other bands, so no split-off energy is given.", "Spins at the valence edge: the band's two branches lie 11 meV apart. The edge is a valley away from the k-points at which time reversal makes them meet, so it has no linear coefficient. Of such points the band comes nearest to the edge at Γ, 89 meV lower, near which its branches part by 2αk, with α of 0.08 eV Å along [0 1 0], under 0.05 along [1 0 0], and next to nothing at right angles to both.", "Spins at the conduction edge: the band's two branches lie within 1 meV of each other. Near Γ they have no splitting that is linear in k, or one with a coefficient under 0.05 eV Å. The fit gives about 0.015, which is too small to be resolved here."]}, "run_times": {"this_property": ["r²SCAN single point, 2 runs (10 atoms): 8 s (40 k-points) and 15 s (200 k-points) on 4 vCPUs (AMD EPYC).", "r²SCAN single point with band energies, 3 runs (10 atoms, 40 k-points): from 8 s (bands at 10 k-points) to 19 s (bands at 63 k-points) on 4 vCPUs (AMD EPYC), summing to 39 s.", "r²SCAN+SOC single point with band energies (10 atoms, 40 k-points, with a search for the band edges over many further k-points): 25 s on 16 vCPUs (AMD EPYC).", "Together these used 11 vCPU-minutes."]}}